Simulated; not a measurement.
{"title": "Diffusion of Sb through NbC, by C vacancies", "series": ["Guests in NbC, on the C site", "Sb in conducting carbides, on a non-metal's site"], "method": "Plane-wave PAW DFT in our DFT code, in a neutral periodic cell of the ideal crystal, of fixed size, at 0 K, with no zero-point energy or spin–orbit coupling. The learned potential PET-OMat-S 1.0 proposed starting structures, and gives none of the values. r²SCAN relaxed them with quicker settings: a 2×2×2 k-mesh, a smearing of 0.2 eV, coarser grids, larger cores for a host's late metals, and plane waves that fade out around 390 eV. r²SCAN's energies are single points at those structures, on a 5×5×5 mesh (interpolated from a coarser one) with that cutoff at 390 eV and a search for lower electronic and magnetic states, and are extrapolated from a smearing of 0.1 eV to none. PBEsol, RPBE and optB86b-vdW gave single points on the coarse mesh, with spin only where r²SCAN has moments and with those structures stretched to each one's own lattice, and take r²SCAN's correction for the mesh.", "search": "The potential found 9 forms and tried 117 paths between them. r²SCAN then made 10 relaxations, screened the saddles that could matter by single points, and made 8 climbing-image elastic bands, from bent starts. No saddle's vibrations were calculated. The search allows one vacancy, within 5.8 Å of the guest, and at most one host atom on a wrong site, so it leaves out clusters of vacancies. This is diffusion through the perfect lattice, while in a real film grain boundaries are often much faster.", "definitions": "The migration barrier is the highest saddle of the lowest path found on which the guest can travel without end, over the defect's lowest form. The pair has to travel as a whole, so the vacancy must also get round the guest, or leave it and come back. A binding energy is positive where the two attract. The activation energies are the highest saddle over the lone guest on its site, with and without the cost of making the vacancy, and hold at low temperature while few guests are paired. But where a vacancy costs less than the binding energy, most guests on these sites are paired in equilibrium, so the one with equilibrium vacancies counts from the pair, and equals the migration barrier. Clusters aren't allowed for. A guest that prefers another sort of site has to pay that difference too. A removed host atom goes to a reservoir at either of two limits. Each is where the host meets that pure element (body-centred cubic Nb; diamond) or, if that comes first, where the other element's vacancies cost nothing. Each method has its own limits, which are named as in r²SCAN. These are outer bounds, which ignore antisites, the host's other compounds and any that the guest would form. A relaxation volume is by how much the defect would swell a free crystal, and directions are on the conventional cell's three axes.", "known_errors": "Against measurements, the main method's activation energies with equilibrium vacancies, taken at a pure element's chemical potential or midway between the two and not at these records' narrower limits, were 51% off on average (2.25 eV, and at worst 101% too high, for Mo in MoSi₂) for 10 cases in TiC, ZrC, NbC, NiAl, MoSi₂, TiSi₂, CoSi₂ and TiN, and 9 were too high. That misses our mark for the values. The other functionals erred alike. The cell's size and the search's limits explain a part. The rest, which wasn't tested, is probably that real samples are off stoichiometry, and diffuse by clusters of defects or along boundaries. So diffusion in a real film may be many decades faster. The barrier wasn't checked apart from the other terms. In tests, a final mesh 1.6 times as dense moved 9 barriers by 0.01 eV on average (0.4% of their size, and 0.03 eV at most), and 21 vacancies' formation energies by 0.03 eV on average (1.4% of their size, and 0.13 eV at most). Cells of twice the size moved 14 barriers by 0.09 eV on average (3.0% of their size, and 0.39 eV at most), and 12 vacancies' formation energies by 0.07 eV on average (2.3% of their size, and 0.29 eV at most). VASP in our DFT code's place moved 7 barriers by 0.01 eV on average (0.3% of their size, and 0.02 eV at most), and 4 vacancies' formation energies by 0.01 eV on average (0.3% of their size, and 0.02 eV at most). The search can miss a lower path or form. Of 53 routes that a test searched again, twice as hard and with other potentials, 4 ended with a saddle or a resting form over 0.1 eV lower, and 2 with one that much higher, by up to 23% of the barrier. Binding energies are less sure in proportion. The denser mesh moved 7 of them by 0.03 eV on average (9% of their size, and 0.06 eV at most), and the larger cells moved 10 by 0.04 eV (10%, and 0.14 eV at most).", "host": {"name": "NbC", "structure": "rock salt", "space_group": "Fm-3m (225)", "r²SCAN lattice constants, Å": [4.482, 4.482, 4.482], "r²SCAN bulk modulus, GPa": 311, "supercell": "128 sites, at least 12.68 Å from their images", "formation energy, eV per atom": {"r²SCAN": -0.69, "PBEsol": -0.63, "RPBE": -0.61, "optB86b-vdW": -0.65}, "r²SCAN mean Bader charges, e": {"Nb": 1.85, "C": -1.85}}, "values": {"migration barrier, eV": {"r²SCAN": 3.19, "PBEsol": 3.15, "RPBE": 2.93, "optB86b-vdW": 3.17}, "binding energy of the lowest pair, eV": {"r²SCAN": -0.03, "PBEsol": -0.01, "RPBE": 0.0, "optB86b-vdW": -0.01}, "activation energy at a fixed concentration of vacancies, eV": {"r²SCAN": 3.21, "PBEsol": 3.16, "RPBE": 2.94, "optB86b-vdW": 3.18}, "r²SCAN binding energy of a pair 5.49 Å apart, eV": -0.03, "the path's highest hop that moves the guest": {"in which": "the guest moves 2.93 Å", "its top over the lowest pair, eV": {"r²SCAN": 2.87, "PBEsol": 2.96, "RPBE": 2.73, "optB86b-vdW": 2.93}}, "directions": "That barrier is for travel in all three dimensions."}, "rates": {"about": "Each is log₁₀ of a rate in s⁻¹, as ν exp(−E/kT) with that functional's energy. ν is 11 THz, the frequency in a sine-shaped well of the limiting hop's r²SCAN height, length and mass. That leaves out the entropy and the number of equivalent hops, which can add two or more decades, and an error of 0.1 eV is 0.75 decades at 400 °C.", "one pair's passages over the highest saddle": {"100 °C": {"r²SCAN": -30.0, "PBEsol": -29.5, "RPBE": -26.6, "optB86b-vdW": -29.8}, "400 °C": {"r²SCAN": -10.8, "PBEsol": -10.6, "RPBE": -8.9, "optB86b-vdW": -10.7}, "800 °C": {"r²SCAN": -1.9, "PBEsol": -1.8, "RPBE": -0.7, "optB86b-vdW": -1.9}}}, "the lowest form, in r²SCAN": {"form": "The guest is on a site of C, 0.03 Å from its centre. Empty site: C (5.5 Å from the guest).", "guest's nearest atoms' distances, Å": {"Nb": [2.53, 2.53, 2.54, 2.54, 2.55, 2.55], "C": [3.16, 3.17, 3.17, 3.17, 3.18, 3.19, 3.19, 3.2, 3.2, 3.21, 3.21, 3.22]}, "guest's Bader charge, e": -0.71, "guest's Bader volume, Å³": 19.1, "guest's moment, μB": 0.0, "relaxation volume, Å³": 20.1, "atoms around the guest (x y z from it, Å)": "Nb -2.53 0.02 0.01; Nb 0.02 -2.53 0.01; Nb 0.05 0.05 -2.54; Nb 0.08 0.08 2.54; Nb 0.01 2.55 0.01; Nb 2.55 0.01 0.01; C -2.24 -2.24 0.01; C -2.24 0.02 -2.25; C 0.02 -2.24 -2.25; C -2.23 0.02 2.26; C 0.02 -2.23 2.26; C -2.24 2.27 0.01; C 2.28 -2.24 0.01; C 0.02 2.28 -2.25; C 2.28 0.02 -2.25; C 2.27 2.27 0.01; C 0.03 2.28 2.27; C 2.28 0.03 2.27"}, "the highest saddle, in r²SCAN": {"on a hop in which": "an atom of C moves 3.17 Å", "that atom's nearest atoms' distances, Å": {"Nb": [2.04, 2.04, 2.2, 2.52], "Sb": [2.1], "C": [2.47]}, "guest's nearest atoms' distances, Å": {"C": [2.1], "Nb": [2.53, 2.54, 2.55, 2.55, 2.57, 2.58]}, "guest's Bader charge, e": -0.22, "guest's Bader volume, Å³": 17.4, "guest's moment, μB": 0.0, "relaxation volume, Å³": 24.8, "atoms around the guest (x y z from it, Å)": "C 1.23 0.88 1.46; Nb 0.06 -2.52 0.03; Nb -2.54 0.08 0.04; Nb 0.09 0.10 -2.55; Nb 0.13 2.55 -0.06; Nb 2.57 0.09 -0.09; Nb -0.15 -0.14 2.57; C -2.21 -2.20 0.00; C -2.19 0.06 -2.23; C 0.05 -2.19 -2.24; C 2.29 -2.18 0.02; C -2.18 2.29 0.02; C 0.02 -2.23 2.28; C -2.26 0.03 2.28; C 0.06 2.32 -2.24; C 2.31 0.06 -2.26; C 2.39 2.40 -0.11"}, "path": {"about": "Energies here are r²SCAN's with the quicker settings, over form A, which is the lowest with the final ones. These hops can be repeated without end, and each round advances the guest by 1.58 Å along [1 0 1] on average.", "forms": {"A": {"energy, eV": 0.0, "form": "The guest is on a site of C, 0.03 Å from its centre. Empty site: C (5.5 Å from the guest)."}, "B": {"energy, eV": 0.11, "form": "The guest is on a site of C, 0.12 Å from its centre. Empty site: C (3.1 Å from the guest)."}}, "hops": [{"from": "B", "to": "B", "in which": "an atom of C moves 3.17 Å", "top, eV": 3.16}, {"from": "B", "to": "B", "in which": "the guest moves 2.93 Å", "top, eV": 2.8}]}, "notes_on_the_results": {"doubts": ["In PBEsol and RPBE, unlike r²SCAN, this ideal crystal would gain by forming vacancies or its elements at any chemical potentials, so they have no values at the limits. In PBEsol that may come only from a slight distortion of the perfect supercell."]}, "run_times": ["r²SCAN relaxation of the perfect supercell, in our DFT code (128 atoms): 99 s on 16 vCPUs (AMD EPYC).", "r²SCAN single points at the full cutoff, on the fine mesh with a search for lower electronic states, and on the coarse mesh, in our DFT code, 2 runs (127 to 128 atoms): 658 to 703 s each on 16 vCPUs (AMD EPYC).", "single points in PBEsol, RPBE, optB86b-vdW, in our DFT code, 2 runs (127 to 128 atoms): 95 to 96 s each on 8 vCPUs (AMD EPYC).", "relaxations of a reference crystal or molecule in each functional, in our DFT code, 8 runs (1 to 8 atoms): 4 to 56 s each on 8 vCPUs (AMD EPYC).", "a search for forms and paths with the learned potential PET-OMat-S 1.0, which only proposes structures (127 atoms): 1,698 s on 8 vCPUs (Intel Xeon).", "a stretch of the search for the lowest path, which is many r²SCAN relaxations and elastic bands, in our DFT code (127 atoms): 145 s on one H100.", "r²SCAN single points at the full cutoff, on the fine mesh with a search for lower electronic states, and on the coarse mesh, in our DFT code, 4 runs (127 to 128 atoms): 25 to 40 s each on one H100.", "single points in PBEsol, RPBE, optB86b-vdW, in our DFT code, 2 runs (127 to 128 atoms): 10 to 20 s each on one H100.", "a search for single sites' forms with the learned potential PET-OMat-S 1.0, which only proposes structures, 2 runs (127 to 128 atoms): 65 to 370 s each on 4 vCPUs (AMD EPYC).", "r²SCAN relaxations of one site, in our DFT code, 2 runs (127 to 128 atoms): 92 to 148 s each on 8 vCPUs (AMD EPYC, AMD EPYC 9755)."]}